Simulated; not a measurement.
{"formula": "HgCo(SCN)4", "space_group": "I-4", "property": "band gap", "method": {"name": "HSE06, without phonons or spin–orbit coupling, but for the values that name the coupling", "program": "dft", "known_error": "In our tests on 44 magnetic insulators of 3d metals, HSE06 missed the measured gap, mostly an edge of absorption, by 0.7 eV on average, and was usually too wide."}, "notes": ["The least direct gap is taken within one spin.", "HSE06's band edges were sought on its k-mesh, at points where the ground state's bands lie at or near their edges, and where its own levels pointed to a narrower gap. So a place that symmetry doesn't fix is usually taken from those bands, and is only rough.", "HSE06 can open a false gap in a magnetic chalcogenide, pnictide or intermetallic compound of V, Cr, Fe, Co or Ni that is really a metal, or make a real gap far too wide: in one of our tests three times the measured one.", "Excitations within a partly filled d shell can absorb light far below this gap.", "That is with the moments along c, and is only an estimate, since a magnet's band edges may be other states in the two methods.", "Coordinates of k are in the reciprocal axes of the conventional cell.", "The remaining notes are on the crystal's structure and ground state.", "r²SCAN can choose the wrong magnetic order, or give one to a crystal that really has none."], "caution": "The crystal's structure or ground state is in some doubt; see the notes after the results.", "structure": {"cell": {"a": 11.1, "c": 4.589}, "sites": [["Hg", "2a", 0, 0, 0], ["Co", "2c", 0, 0.5, 0.25], ["C", "8g", 0.0742, 0.2777, 0.8883], ["N", "8g", 0.0451, 0.3632, 0.0183], ["S", "8g", 0.1179, 0.16, 0.7018]], "relaxed_in": "r²SCAN", "starting_structure": "a calculated one from the Materials Project"}, "values": {"band_gap_eV": 3.33, "gap_type": "indirect", "valence_top_at": "near k = (1, 0, 0.4)", "conduction_bottom_at": "zone-boundary point k = (0.5, 0.5, 0)", "least_direct_gap_eV": 3.52, "least_direct_gap_at": "near k = (1, 0, 0.33)", "band_gap_with_spin_orbit_eV": 3.33}, "ground_state": {"method": "r²SCAN", "program": "dft", "energy_above_hull_meV_per_atom": 293, "band_gap_eV": 1.87, "band_gap_with_spin_orbit_eV": 1.86, "magnetic_order": "ferromagnetic", "kind_of_order_is_decided_in_this_method": false}, "notes_on_the_results": {"notes": ["Both edges belong to the minority spin.", "Spin–orbit coupling doesn't change the gap in r²SCAN on this structure, and so is taken not to change HSE06's.", "The remaining notes are on the crystal's structure and ground state.", "The magnetic order is undecided, since the lowest states are too close to rank with confidence.", "The gap depends on the order: in r²SCAN and on the same k-points, another state, with opposed spins and no net moment, has a gap that is 0.13 eV wider."]}, "run_times": {"this_property": ["HSE06 single point with band energies (14 atoms, 24 k-points, bands at 3 k-points, spin-polarised): 42 s on 16 vCPUs (AMD EPYC)."]}}